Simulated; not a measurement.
{"formula": "Ni(UO2)2(PO4)2·12H2O", "space_group": "P-1", "property": "effective masses", "method": {"name": "r²SCAN+U+rVV10 without spin–orbit coupling or phonons, as the bare bands' conductivity masses, averaged over each edge's carriers at 300 K", "program": "The DFT code and BoltzTraP2 26.3.1"}, "notes": ["A carrier's mass is the harmonic mean over directions.", "The distance to the next band is the least at one k-point, among the states within 0.1 eV of the edge.", "A density-of-states mass is that of one band with both spins which would hold as many carriers.", "The moments are held in their order, which a real crystal may have lost at 300 K. Another order, even of nearly the same energy, can halve or double a heavy mass.", "Values are capped at 50 mₑ. A heavier mass is only rough, and the interpolation's noise can make it far too light.", "These masses can depend strongly on the U, and with the same U two codes differed by a quarter in one of our tests. Real carriers in such a crystal may hop as small polarons, which are left out.", "In reality an actinide's 5f bands are much changed by spin–orbit coupling and by correlation, which are left out, so the figures for any edge that is made of them are only a rough guide.", "Coordinates of k are in the reciprocal axes of the conventional cell.", "The remaining notes are on the crystal's structure and ground state.", "In our tests on oxides of divalent Mn or Ni, the gap in r²SCAN with a U was mostly too narrow, by up to 1.8 eV.", "With spin–orbit coupling a gap in r²SCAN+U+rVV10 is usually too narrow, so it needn't be nearer the real one than the gap without.", "r²SCAN+U+rVV10 can choose the wrong magnetic order, or give one to a crystal that really has none."], "caution": "Some of these results are doubtful; see the notes after them.", "structure": {"cell": {"a": 6.91, "b": 6.913, "c": 10.953, "alpha": 81.81, "beta": 82.85, "gamma": 88.71}, "sites": [["Ni", "1a", 0, 0, 0], ["U", "2i", 0.2688, 0.7685, 0.4263], ["H", "2i", 0.0806, 0.5327, 0.8055], ["H", "2i", 0.105, 0.0644, 0.7436], ["H", "2i", 0.1037, 0.4311, 0.2671], ["H", "2i", 0.1358, 0.6515, 0.0896], ["H", "2i", 0.1474, 0.275, 0.0952], ["H", "2i", 0.2588, 0.9301, 0.8136], ["H", "2i", 0.2692, 0.8186, 0.0991], ["H", "2i", 0.2566, 0.2727, 0.96], ["H", "2i", 0.3461, 0.3767, 0.7514], ["H", "2i", 0.3844, 0.5565, 0.819], ["H", "2i", 0.4465, 0.1764, 0.274], ["H", "2i", 0.4386, 0.1874, 0.1322], ["P", "2i", 0.2461, 0.2558, 0.5023], ["O", "2i", 0.058, 0.1885, 0.5871], ["O", "2i", 0.0617, 0.4423, 0.1846], ["O", "2i", 0.1464, 0.0182, 0.8244], ["O", "2i", 0.1894, 0.7744, 0.0413], ["O", "2i", 0.2115, 0.187, 0.0382], ["O", "2i", 0.2326, 0.7301, 0.592], ["O", "2i", 0.2111, 0.4446, 0.4149], ["O", "2i", 0.315, 0.0968, 0.4211], ["O", "2i", 0.3093, 0.8141, 0.2598], ["O", "2i", 0.3064, 0.4366, 0.8257], ["O", "2i", 0.4027, 0.2896, 0.5851], ["O", "2i", 0.4774, 0.7859, 0.8071]], "relaxed_in": "r²SCAN+U+rVV10 (U = 2.4 eV on Ni)", "starting_structure": "a measured one from the Crystallography Open Database"}, "values": {"electron_mass_mₑ": "over 50", "electron_masses_by_direction_mₑ": {"at 5° from [1−10]": "over 50", "at 5° from [110]": "over 50", "normal to the ab plane": "over 50"}, "electron_mass_within_layers_mₑ": "over 50", "electron_density_of_states_mass_mₑ": 35, "effective_density_of_conduction_states_at_300_K_per_cm3": 5.2e+21, "conduction_bottom_at": "Γ", "distance_to_the_next_conduction_band_of_its_spin_eV": 0.0, "distance_to_the_conduction_bottom_of_the_other_spin_eV": 0.0, "hole_mass_mₑ": "over 50", "hole_masses_by_direction_mₑ": {"along a": "over 50", "at 2° from b": "over 50", "normal to the ab plane": "over 50"}, "hole_mass_within_layers_mₑ": "over 50", "hole_density_of_states_mass_mₑ": 12, "effective_density_of_valence_states_at_300_K_per_cm3": 1.1e+21, "valence_top_at": "zone-boundary point k = (0, 0, 0.5)", "distance_to_the_next_valence_band_of_its_spin_eV": 0.19, "distance_to_the_valence_top_of_the_other_spin_eV": 0.21}, "ground_state": {"method": "r²SCAN+U+rVV10", "program": "dft", "energy_above_hull_meV_per_atom": 0, "magnetic_order": "ferromagnetic", "kind_of_order_is_decided_in_this_method": false}, "notes_on_the_results": {"notes": ["The conduction band comes within 0.02 eV of its bottom at the zone-boundary point k = (0, 0, 0.5) too.", "Electrons, whose edge lies at Γ: 290 mₑ at 5° from [1−10], 660 at 5° from [110] and over 100000 normal to the ab plane, with a harmonic mean of 610. Within the layers the mass runs from 290 mₑ at 5° from [1−10] to 660 at 5° from [110], with a harmonic mean of 410. Their band comes within 0.02 eV of that edge at the zone-boundary point k = (0, 0, 0.5), where the gap counts as direct. Their density-of-states mass, that of one band with both spins which would hold as many carriers as all their valleys do, is 35.0 mₑ. At the edge's own wavevector, the next band of its spin lies 0.02 eV higher. Among the states within 0.1 eV of the edge, that vertical distance falls to zero. The other spin's edge lies at about the same level.", "Holes, whose edge lies at the zone-boundary point k = (0, 0, 0.5): 51 mₑ along a, 280 at 2° from b and 6400 normal to the ab plane, with a harmonic mean of 130. Within the layers the mass runs from 51 mₑ along a to 280 at 2° from b, with a harmonic mean of 86. Their density-of-states mass, that of one band with both spins which would hold as many carriers as all their valleys do, is 12.1 mₑ. At the edge's own wavevector, the next band of its spin lies 0.22 eV lower. Among the states within 0.1 eV of the edge, that vertical distance falls to about 0.19 eV. The other spin's edge lies about 0.21 eV lower.", "HSE06 puts the valence top in the other spin, so the holes' masses may differ from these.", "The gap of these bands, 2.38 eV, is well under HSE06's, 4.23, but HSE06 can overstate the gaps of such compounds, so either may be the nearer.", "A check of the slopes at some points suggests that the interpolation makes the electrons about 8% too heavy.", "The remaining notes are on the crystal's structure and ground state.", "The magnetic order is undecided, since the lowest states are too close to rank with confidence."], "on_the_method": {"known_error": "We have no test on magnets or on bands as narrow as its electrons' and holes', whose masses depend strongly on the functional and the U, and whose real carriers often hop as small polarons."}}, "run_times": {"this_property": ["r²SCAN+U+rVV10 single point with band energies, 4 runs (53 atoms, 90 k-points, spin-polarised): from 2.3 min (bands at 61 k-points) to 5.2 min (bands at 320 k-points) on 16 vCPUs (AMD EPYC), summing to 14 min.", "BoltzTraP2, band interpolation and Boltzmann transport (53 atoms, 21 bands, 61 irreducible k-points): 5 s on 4 vCPUs (AMD EPYC).", "Together these used 3.7 vCPU-hours."]}}